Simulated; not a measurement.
{"title": "Al (adatom) + In (top layer) → Al (top layer) + In (adatom), on InAs(110), with its path", "sort": "an adatom's exchange into the top layer", "process": "epitaxy on InAs from the vapour, or its doping, pretreatment or contamination", "equation": "Al (adatom) + In (top layer) → Al (top layer) + In (adatom)", "surface": "InAs(110): unreconstructed, and the face of cleavage rather than the usual one of growth. It is clean. Before the step it holds one adatom, in the lowest place that was found outside the top layer. The displaced atom ends wherever the lowest path that was found leaves it, which needn't be its own lowest place.", "series": [{"series": "an adatom's exchange into the top layer, as the crystal changes (dopant: Al; its sublattice: cation sites; face: (110); cover: none)", "what_changes": "the crystal", "here": "InAs"}, {"series": "an adatom's exchange into the top layer, as the dopant changes (its sublattice: cation sites; crystal: InAs; face: (110); cover: none)", "what_changes": "the dopant", "here": "Al"}], "method": {"slab": "The slab has 5 atomic layers, and was built at the bulk's r²SCAN+rVV10 lattice constants. Its lowest layer is held, as is the underside's ending of H. The top's reconstruction and cover were chosen, and weren't tested against others. For this record DFT relaxed all but the 24 held atoms of the slab's 73 (AlIn₃₀As₃₀H₁₂), in a periodic cell of 12.90 by 12.17 Å at 90° (1.57 nm²) that is 25 Å high.", "dft": "Plane-wave PAW DFT in our DFT code, with a cutoff of 510 eV (around which the plane waves fade out), a 2×2 mesh of k-points shifted from Γ by 0.5 and 0.5 of a step, Gaussian smearing of 0.02 eV and a dipole correction. Structures were converged on r²SCAN+rVV10's own forces, to 0.03 eV/Å unless a doubt says otherwise, by our optimiser, in which a learned potential only chooses the next point. Each energy is then a single point with a search for lower electronic states, magnetic ones included. The values in HSE06-D3(BJ), rev-vdW-DF2 and RPBE are such single points on r²SCAN+rVV10's structures, and not those methods' own minima or saddles. RPBE has no dispersion term, so can put a state that dispersion binds, as it does a large adsorbed molecule, far too high.", "search": "Paths were searched with the potential PET-MAD (PET-MAD-S 1.6, learned from r²SCAN without spin), with D3(BJ) added. It relaxed 32 chains of images to 4 given ends, and found 32 paths, repeats included. 3 of the lowest paths were then tried in DFT. The record gives one that runs downhill from the gas if there is one, and otherwise the lowest, preferring those without side reactions. Each saddle has a negative curvature in DFT, and was followed down on both sides. A lower path, or another reaction altogether, may exist.", "zero_point_terms": "They are harmonic, from the vibrations of 7 atoms at and around the reacting bonds, with all the others held. Each is for r²SCAN+rVV10's own states, and needn't suit a method whose value is between others.", "warnings": "The optimiser's points go through the program's interface for dynamics, which can warn of a trajectory's energy whenever the search jumps to an unrelated structure. A real change of electronic state at a given structure shows against its single point, and is then listed as a doubt."}, "known_errors": ["This sort of step hasn't been checked against measurements. Where 17 of our saddles' energies from the gas were set against experiments, mostly for small molecules on silicon and metals, r²SCAN+rVV10 was off by 0.38 eV on average (70% of their mean size), and too low in 16. On the same structures the error was 0.30 eV (55%) in rev-vdW-DF2, 0.28 eV (51%) in RPBE.", "In 94 random steps of this kind, a second search with two to four times the tries found a path more than 0.1 eV lower, or one with no barrier, in 6, where barriers averaged 1.0 eV. Six slower ones hadn't ended, and neither search can find a mechanism that wasn't among its routes.", "On our structures, mostly of non-metals, VASP's single points repeated 133 of r²SCAN+rVV10's barriers to 0.008 eV on average (1% of their mean size), and 159 reaction energies to 0.012 eV (1%). A finer k-mesh moved such values by under 0.01 eV on average (under 1%), and by 0.17 eV at most.", "Energies are electronic ones, extrapolated to no smearing, with no zero-point, thermal or entropy terms and no spin–orbit coupling. They hold for this slab and coverage, and the slab's size wasn't varied for this case."], "doubts": ["Some of these results are doubtful; see the notes after them."], "reacting_bonds": {"site_and_mechanism": "the Al adatom takes a top In atom's place, and pushes it out onto the surface"}, "outcome": "4 saddles were found on the path.", "values": [{"quantity": "barrier", "definition": "The energy of saddle 3 less that of the surface before the step. It's the path's largest rise from a minimum to a later saddle.", "eV": {"r²SCAN+rVV10": 0.61, "HSE06-D3(BJ)": 0.66, "rev-vdW-DF2": 0.59, "RPBE": 0.57}, "agreement": "The slab's 3 methods with dispersion span 0.07 eV, or 11% of r²SCAN+rVV10's value.", "zero_point_term_to_add_eV": {"r²SCAN+rVV10": -0.01}}, {"quantity": "reverse barrier", "definition": "The energy of saddle 3 less that of the path's end. It's the largest such rise on the way back from the path's end.", "eV": {"r²SCAN+rVV10": 1.48, "HSE06-D3(BJ)": 1.52, "rev-vdW-DF2": 1.41, "RPBE": 1.49}, "agreement": "The slab's 3 methods with dispersion span 0.11 eV, or 7% of r²SCAN+rVV10's value.", "zero_point_term_to_add_eV": {"r²SCAN+rVV10": -0.01}}, {"quantity": "reaction energy", "definition": "The energy of the path's end less that of the surface before the step. It's negative where the step releases energy. The product is the minimum in which this path ends, and may not be the lowest.", "eV": {"r²SCAN+rVV10": -0.87, "HSE06-D3(BJ)": -0.86, "rev-vdW-DF2": -0.83, "RPBE": -0.91}, "agreement": "The slab's 3 methods with dispersion agree on the sign, and span 0.04 eV, or 5% of r²SCAN+rVV10's value. RPBE, without dispersion, has the same sign as r²SCAN+rVV10.", "zero_point_term_to_add_eV": {"r²SCAN+rVV10": 0.01}}, {"quantity": "reaction energy to the lowest product found", "definition": "The same equation's energy, to the lowest product of a separate search over sites and conformers, which a learned potential proposed and DFT relaxed. No path to that product was calculated. This case's series take this value. In it In9 is bonded to As5, As6 and In3; Al73 is bonded to As21, As5 and As6.", "eV": {"r²SCAN+rVV10": -0.96, "HSE06-D3(BJ)": -0.93, "rev-vdW-DF2": -0.93, "RPBE": -0.99}, "agreement": "The slab's 3 methods with dispersion agree on the sign, and span 0.03 eV, or 3% of r²SCAN+rVV10's value. RPBE, without dispersion, has the same sign as r²SCAN+rVV10."}], "rate_constants": {"about": "log₁₀ of rates in s⁻¹ over one saddle at one site, by harmonic transition-state theory. Each takes its method's energies, and r²SCAN+rVV10's quantum vibrations of the atoms that the zero-point terms cover, with those under 50 cm⁻¹ raised to that. The spread is that of the methods with dispersion. It isn't the whole error, since tunnelling, other paths, anharmonic motion and the other atoms' entropy are left out. None is given where a barrier is too low for the theory, or from a molecule that the method binds by under 3kT. They haven't been checked against measurements, and aren't rates of growth or etching.", "tables": [{"of": "From the surface before the step over saddle 3.", "rates": [{"celsius": 400, "log10_per_second": {"r²SCAN+rVV10": 8.0, "HSE06-D3(BJ)": 7.7, "rev-vdW-DF2": 8.2, "RPBE": 8.3}, "spread_in_decades": 0.5}, {"celsius": 550, "log10_per_second": {"r²SCAN+rVV10": 8.9, "HSE06-D3(BJ)": 8.6, "rev-vdW-DF2": 9.0, "RPBE": 9.1}, "spread_in_decades": 0.4}, {"celsius": 700, "log10_per_second": {"r²SCAN+rVV10": 9.5, "HSE06-D3(BJ)": 9.2, "rev-vdW-DF2": 9.6, "RPBE": 9.6}, "spread_in_decades": 0.4}]}, {"of": "Backwards from the path's end over saddle 3.", "rates": [{"celsius": 400, "log10_per_second": {"r²SCAN+rVV10": 1.5, "HSE06-D3(BJ)": 1.2, "rev-vdW-DF2": 2.0, "RPBE": 1.5}, "spread_in_decades": 0.8}, {"celsius": 550, "log10_per_second": {"r²SCAN+rVV10": 3.6, "HSE06-D3(BJ)": 3.3, "rev-vdW-DF2": 4.0, "RPBE": 3.5}, "spread_in_decades": 0.7}, {"celsius": 700, "log10_per_second": {"r²SCAN+rVV10": 4.9, "HSE06-D3(BJ)": 4.7, "rev-vdW-DF2": 5.3, "RPBE": 4.9}, "spread_in_decades": 0.6}]}]}, "notes": ["HSE06-D3(BJ)'s values are less sure, since the program warned of the surface before the step (gap may close)."], "states": {"about": "All of these are r²SCAN+rVV10's, unless a key names another method. An atom's number is its place in the cell, and a bonded neighbour is any atom within about 1.3 times the sum of the covalent radii, which at a saddle can be a mere contact. Energies count from the surface before the step, with any arriving gas far away. An imaginary wavenumber is from DFT's curvature along a direction that the optimiser's model gave, so its size is a lower limit. Atoms' moments are Hirshfeld's. A slab's gap and edges are those of the whole thin slab at its k-points, surface states and underside included, so they aren't the material's own. Those points omit Γ, so they can overstate even the slab's gap, and serve only to compare states. The dipole is the whole cell's, and is positive where its positive end is on top.", "in_order": [{"state": "the surface before the step", "is": "a minimum", "energy_eV": 0.0, "bonded_neighbours_Å": {"Al73": "As12 2.66, As11 2.66, As21 2.95, In9 2.72", "In9": "As5 2.66, As6 2.66, As21 2.77, Al73 2.72"}, "bader_charges_e": {"Al73": 1.01, "In9": 0.45}, "moments_muB": {"cell": 1.0, "Al73": 0.14, "As10": 0.12}, "gap_eV": {"r²SCAN+rVV10": 0.33, "HSE06-D3(BJ)": 0.44}, "band_edges_from_the_vacuum_eV": {"r²SCAN+rVV10": {"highest_filled": -4.17, "lowest_empty": -3.84}, "HSE06-D3(BJ)": {"highest_filled": -4.13, "lowest_empty": -3.69}}, "dipole_e_Å": 0.19}, {"state": "the path's start", "is": "a minimum", "energy_eV": 0.0}, {"state": "saddle 1", "is": "a saddle", "energy_eV": 0.36, "imaginary_wavenumber_per_cm": 70, "bonded_neighbours_Å": {"Al73": "As12 2.62, In9 2.87", "In9": "As21 2.65, As5 2.68, As6 2.69, Al73 2.87"}, "bader_charges_e": {"Al73": 0.61, "In9": 0.5}, "moments_muB": {"cell": 1.0, "Al73": 0.47, "In9": 0.18}, "gap_eV": {"r²SCAN+rVV10": 0.75, "HSE06-D3(BJ)": 0.97}, "dipole_e_Å": 0.2, "other_bonds_since_the_reactants": "As11–Al73 and As21–Al73 parted"}, {"state": "intermediate 1", "is": "a minimum", "energy_eV": 0.15, "other_bonds_since_the_reactants": "In7–Al73 formed, and As11–Al73 and As21–Al73 parted"}, {"state": "saddle 2", "is": "a saddle", "energy_eV": 0.54, "imaginary_wavenumber_per_cm": 60, "bonded_neighbours_Å": {"Al73": "In9 2.59, As21 2.70, As12 2.79, As6 2.98", "In9": "Al73 2.59, As5 2.60, As6 2.86, As21 3.04"}, "bader_charges_e": {"Al73": 1.06, "In9": 0.21}, "moments_muB": {"cell": 1.0, "Al73": 0.29}, "gap_eV": {"r²SCAN+rVV10": 0.58, "HSE06-D3(BJ)": 0.71}, "dipole_e_Å": 0.14, "other_bonds_since_the_reactants": "As6–Al73 formed, and As11–Al73 parted"}, {"state": "intermediate 2", "is": "a minimum", "energy_eV": 0.46, "other_bonds_since_the_reactants": "As6–Al73 formed, and As6–In9, In9–As21, As11–Al73 and As12–Al73 parted"}, {"state": "saddle 3", "is": "a saddle", "energy_eV": 0.61, "imaginary_wavenumber_per_cm": 70, "bonded_neighbours_Å": {"Al73": "As6 2.42, As21 2.49, In9 2.73", "In9": "As5 2.70, Al73 2.73"}, "bader_charges_e": {"Al73": 1.32, "In9": 0.3}, "moments_muB": {"cell": 1.0, "Al73": 0.34, "In9": 0.14, "As6": 0.11}, "gap_eV": {"r²SCAN+rVV10": 0.62, "HSE06-D3(BJ)": 0.84}, "dipole_e_Å": 0.15, "other_bonds_since_the_reactants": "As6–Al73 formed, and As6–In9, In9–As21, As11–Al73 and As12–Al73 parted"}, {"state": "intermediate 3", "is": "a minimum", "energy_eV": -0.85, "bonded_neighbours_Å": {"Al73": "As5 2.46, As6 2.46, As21 2.46, In9 3.09", "In9": "As11 3.01, Al73 3.09, In8 3.18"}, "bader_charges_e": {"Al73": 1.78, "In9": 0.31}, "moments_muB": {"cell": 1.0, "In9": 0.3, "In8": 0.2, "Al73": 0.15}, "gap_eV": {"r²SCAN+rVV10": 0.73, "HSE06-D3(BJ)": 0.9}, "dipole_e_Å": 0.24, "other_bonds_since_the_reactants": "As5–Al73, As6–Al73, In8–In9 and In9–As11 formed, and As5–In9, As6–In9, In9–As21, As11–Al73 and As12–Al73 parted"}, {"state": "saddle 4", "is": "a saddle", "energy_eV": -0.71, "imaginary_wavenumber_per_cm": 30, "bonded_neighbours_Å": {"Al73": "As21 2.45, As6 2.48, As5 2.50, In9 2.95", "In9": "Al73 2.95, As11 3.01"}, "bader_charges_e": {"Al73": 1.67, "In9": 0.28}, "moments_muB": {"cell": 1.0, "In9": 0.42, "Al73": 0.24}, "gap_eV": {"r²SCAN+rVV10": 0.75, "HSE06-D3(BJ)": 0.94}, "dipole_e_Å": 0.26, "other_bonds_since_the_reactants": "As5–Al73, As6–Al73 and In9–As11 formed, and As5–In9, As6–In9, In9–As21, As11–Al73 and As12–Al73 parted"}, {"state": "the path's end", "is": "a minimum", "energy_eV": -0.87, "bonded_neighbours_Å": {"Al73": "As21 2.47, As5 2.49, As6 2.49, In9 2.95", "In9": "Al73 2.95, As11 3.07, As12 3.08"}, "bader_charges_e": {"Al73": 1.67, "In9": 0.31}, "moments_muB": {"cell": 1.0, "In9": 0.34, "Al73": 0.22}, "gap_eV": {"r²SCAN+rVV10": 0.62, "HSE06-D3(BJ)": 0.78}, "dipole_e_Å": 0.26, "other_bonds_since_the_reactants": "As5–Al73, As6–Al73, In9–As11 and In9–As12 formed, and As5–In9, As6–In9, In9–As21, As11–Al73 and As12–Al73 parted"}]}, "structures": {"about": "Positions in Å of the reacting groups and the atoms that hold them, with the vacuum along +z. The slab is periodic in its plane, so two bonded atoms may be printed a cell apart. The minima and saddles are r²SCAN+rVV10's.", "the path's start": "As5 6.47 4.27 16.34; As6 10.74 4.27 16.34; In9 8.60 5.84 16.12; As11 6.61 10.24 16.20; As12 10.60 10.24 16.20; As21 8.60 7.41 13.83; Al73 8.60 8.52 16.57", "saddle 1": "As5 6.57 4.40 16.36; As6 10.75 4.32 16.33; In9 8.69 6.02 16.01; As11 6.41 10.26 16.26; As12 10.66 10.32 16.09; As21 8.57 7.45 13.78; Al73 9.89 8.21 17.44", "saddle 2": "As5 6.17 4.12 16.39; As6 10.55 4.46 16.24; In9 8.08 5.88 16.51; As11 6.40 10.27 16.30; As12 10.68 10.15 16.09; As21 8.69 7.41 13.95; Al73 10.15 7.41 16.23", "saddle 3": "As5 6.24 4.20 16.40; As6 10.67 4.40 16.23; In9 7.36 6.61 16.83; As11 6.44 10.29 16.27; As12 10.76 10.26 16.23; As21 8.64 7.44 13.84; Al73 9.90 6.65 15.83", "saddle 4": "As5 6.60 4.46 16.24; As6 10.58 4.44 16.26; In9 7.52 7.86 17.57; As11 6.49 10.31 16.15; As12 10.75 10.28 16.27; As21 8.62 7.42 13.84; Al73 8.61 5.85 15.72", "the path's end": "As5 6.61 4.43 16.25; As6 10.59 4.43 16.25; In9 8.60 8.35 17.33; As11 6.51 10.31 16.22; As12 10.69 10.31 16.22; As21 8.60 7.41 13.85; Al73 8.60 5.85 15.77"}, "notes_on_the_results": {"doubts": ["The program warned of the electronic state or energy of intermediate 1 (unconfirmed state).", "The program warned of the electronic state or energy of saddle 2 (unconfirmed state).", "The program warned of the electronic state or energy of saddle 4 (unconfirmed state).", "The program warned of the electronic state or energy of the path's end (unconfirmed state)."]}, "run_times": ["relaxations with the learned potential PET-MAD and D3(BJ), 6 runs (73 atoms): 25 to 68 s each on 8 vCPUs (AMD EPYC, Intel Xeon).", "r²SCAN+rVV10 relaxation in our DFT code, with the learned potential PET-MAD choosing the steps, 9 runs (73 atoms): 407 to 915 s each on 16 vCPUs (AMD EPYC).", "r²SCAN+rVV10 single point in our DFT code, with a search for lower electronic states, 29 runs (73 atoms): 237 to 1,655 s each on 16 vCPUs (AMD EPYC, Intel Xeon).", "search for the step's paths with the learned potential PET-MAD and D3(BJ), 2 runs (73 atoms): 3,997 to 4,211 s each on 16 vCPUs (AMD EPYC).", "r²SCAN+rVV10 search for saddles and their ends in our DFT code, with the learned potential PET-MAD choosing the steps, 2 runs (73 atoms): 20,639 to 27,146 s each on 16 vCPUs (AMD EPYC, Intel Xeon).", "rev-vdW-DF2 single point in our DFT code, with a search for lower electronic states, 2 runs (73 atoms): 146 to 316 s each on 16 vCPUs (AMD EPYC, Intel Xeon).", "RPBE single point in our DFT code, with a search for lower electronic states, 2 runs (73 atoms): 125 to 163 s each on 16 vCPUs (AMD EPYC).", "HSE06-D3(BJ) single point in our DFT code, with a search for lower electronic states, 2 runs (73 atoms): 24 to 29 s each on one H100.", "rev-vdW-DF2 single points on 6 structures in our DFT code, with a search for lower electronic states (73 atoms): 741 s on 16 vCPUs (AMD EPYC).", "RPBE single points on 6 structures in our DFT code, with a search for lower electronic states (73 atoms): 762 s on 16 vCPUs (AMD EPYC).", "HSE06-D3(BJ) single points on 6 structures in our DFT code, with a search for lower electronic states (73 atoms): 123 s on one H200.", "r²SCAN+rVV10 force constants by finite differences in our DFT code, 14 runs (73 atoms): 1,222 to 3,708 s each on 16 vCPUs (AMD EPYC, AMD EPYC 9755, Intel Xeon).", "rev-vdW-DF2 single points on 7 structures in our DFT code, with a search for lower electronic states (73 atoms): 1,791 s on 16 vCPUs (Intel Xeon).", "RPBE single points on 7 structures in our DFT code, with a search for lower electronic states (73 atoms): 1,087 s on 16 vCPUs (AMD EPYC).", "HSE06-D3(BJ) single points on 7 structures in our DFT code, with a search for lower electronic states (73 atoms): 171 s on one H100."]}